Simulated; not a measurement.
{"formula": "SrAg5In2", "space_group": "Immm", "property": "plasma frequency and Fermi velocity", "method": {"name": "r²SCAN", "program": "The DFT code and BoltzTraP2 26.3.1", "known_error": "In our tests on 28 metals, its plasma frequencies missed the measured ones by 13% in the median and were mostly too high, most of all in the magnets Fe and FeSn, at 1.7 and 2.6 times the measured."}, "notes": ["BoltzTraP2 interpolated the bands from 1319 irreducible k-points. The sums over the Fermi surface are at 300 K, without spin–orbit coupling. The plasma frequency is Drude's, unscreened. All electrons are taken to have one mean free path λ, which isn't calculated. Correlations that make electrons heavier are left out."], "values": {"plasma_frequency_eV": 5.42, "rms_fermi_velocity_1e5_m_per_s": 8.45, "resistivity_times_mean_free_path_1e-16_ohm_m2": 14.8, "lowest_plasma_frequency_eV": 5.05, "highest_plasma_frequency_eV": 5.68, "resistivity_times_mean_free_path_along_best_axis_1e-16_ohm_m2": 13.6, "resistivity_times_mean_free_path_along_worst_axis_1e-16_ohm_m2": 17.6}, "structure": {"cell": {"a": 4.24, "b": 7.546, "c": 11.431}, "sites": [["Sr", "2a", 0, 0, 0], ["Ag", "2d", 0.5, 0, 0.5], ["Ag", "8l", 0, 0.187, 0.3749], ["In", "4j", 0.5, 0, 0.25]], "relaxed_in": "r²SCAN", "starting_structure": "a calculated one from the Alexandria database"}, "ground_state": {"method": "r²SCAN", "program": "dft", "energy_above_hull_meV_per_atom": 82, "magnetic_order": "none"}, "notes_on_the_results": {"notes": ["The plasma frequency is 5.68 eV along a, 5.51 along b and 5.05 along c, with a root mean square of 5.42. On their own k-mesh, these sums have 0.36 states per eV and atom at the Fermi level.", "The resistivity times λ is 13.6 × 10⁻¹⁶ Ω m² along b, 13.9 along a and 17.6 along c, with a harmonic mean of 14.8."]}, "run_times": {"this_property": ["r²SCAN single point with band energies (8 atoms, 288 k-points, bands at 77 k-points): 17 s on 4 vCPUs (AMD EPYC).", "r²SCAN single point with band energies, 7 runs (8 atoms, 288 k-points): from 14 s (bands at 485 k-points) to 28 s (bands at 660 k-points) on 16 vCPUs, summing to 2.5 min.", "BoltzTraP2, band interpolation and Boltzmann transport, 4 runs (8 atoms, 6 bands): from 10 s (192 irreducible k-points) to 18 s (1,319 irreducible k-points) on 4 vCPUs (AMD EPYC), summing to 51 s.", "Together these used 44 vCPU-minutes."]}}